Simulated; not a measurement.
{"series": "Si atoms through sheets with a six-atom hole (one ring)", "what_changes": "the sheet", "about": "These values are gathered from the members' own records, and the series may have further members that aren't given here. A pair of members is compared in the methods that have both. The methods disagree on it if two put it in opposite orders, each by more than any stated margin, and it's otherwise too close to tell if one is within that margin. Signs are counted likewise. A percentage is null where the mean size is within the margin. Agreement between methods doesn't show that they're right.", "quantities": [{"quantity": "the barrier for one neutral atom to pass through, from where it lands on the upper face (0 where it falls into the opening; a low one can hide a deep trap, as it leaves out the energy to get away), in eV", "methods_and_checks": ["Plane-wave PAW DFT in VASP 6.6.1, on a neutral, free-standing sheet. r²SCAN+rVV10 (in TaS₂ and NbS₂, rev-vdW-DF2) relaxed the minima and paths, which the learned potential PET-MAD-S 1.6 proposed, and the other functionals are single points at its structures. Energies are static, with no zero-point terms. This kind missed its only measured barrier: r²SCAN+rVV10 gives 4.2 eV for H through flat graphene, four times the 1.0 eV that one lab infers for it (Sun et al., arXiv:1912.09220), perhaps of another process. H's binding to graphene is within 3% of a value inferred from its lifetime on graphite, and Si's bond in graphene's vacancy within 4% of its imaged length. Six of seven observed sites or moments are right. The exception is H on h-BN, which is seen on B in a thin film, and here rests unbonded. Nothing is checked for the chalcogenides, or for a barrier at a defect. The search can miss a lower path or minimum. Two random cases that were searched again, harder and from another seed, gave the same within 1 meV, which is too few to say how often. The cell's size is still untested for atoms. The other functionals are at the main one's lattice constant, so part of their spread is strain. In graphene and h-BN, RPBE gains about 0.8 eV for each Å by which the sheet's bonds lengthen in all, which can be most of a low barrier, and rev-vdW-DF2 a third of that. "], "members": [{"member": "graphene", "note": "In r²SCAN+rVV10 no hump of the path rises 0.02 eV over its highest minimum, so that minimum is given as its top. In r²SCAN+rVV10 the top lies 7.0 eV under the free atom, so the barrier and any rate are only those of moving between two bound sites, and not of getting free. In r²SCAN+rVV10 the opening holds the atom 6.4 eV more tightly than the perfect sheet's face does, so getting away costs more than passing.", "r²SCAN+rVV10": 0.0, "HSE06+D3(BJ)": 0.0, "rev-vdW-DF2": 0.0, "RPBE+D3(0)": 0.0}, {"member": "monolayer h-BN", "note": "From above the atom relaxes as far as it does from below, so no barrier was found on the way in. What holds it back is the depth of its minimum. In r²SCAN+rVV10 the opening holds the atom 5.8 eV more tightly than the perfect sheet's face does, so getting away costs more than passing.", "r²SCAN+rVV10": 0.0}]}, {"quantity": "the atom's binding energy in the deepest minimum that was found at the opening with the sheet's atoms in their places, from the free atom (positive where it binds), in eV", "methods_and_checks": ["Plane-wave PAW DFT in VASP 6.6.1, on a neutral, free-standing sheet. r²SCAN+rVV10 (in TaS₂ and NbS₂, rev-vdW-DF2) relaxed the minima and paths, which the learned potential PET-MAD-S 1.6 proposed, and the other functionals are single points at its structures. Energies are static, with no zero-point terms. This kind missed its only measured barrier: r²SCAN+rVV10 gives 4.2 eV for H through flat graphene, four times the 1.0 eV that one lab infers for it (Sun et al., arXiv:1912.09220), perhaps of another process. H's binding to graphene is within 3% of a value inferred from its lifetime on graphite, and Si's bond in graphene's vacancy within 4% of its imaged length. Six of seven observed sites or moments are right. The exception is H on h-BN, which is seen on B in a thin film, and here rests unbonded. Nothing is checked for the chalcogenides, or for a barrier at a defect. The search can miss a lower path or minimum. Two random cases that were searched again, harder and from another seed, gave the same within 1 meV, which is too few to say how often. The cell's size is still untested for atoms. The other functionals are at the main one's lattice constant, so part of their spread is strain. In graphene and h-BN, RPBE gains about 0.8 eV for each Å by which the sheet's bonds lengthen in all, which can be most of a low barrier, and rev-vdW-DF2 a third of that. "], "members": [{"member": "graphene", "r²SCAN+rVV10": 6.96, "HSE06+D3(BJ)": 7.22, "rev-vdW-DF2": 7.33, "RPBE+D3(0)": 6.93}, {"member": "monolayer h-BN", "r²SCAN+rVV10": 6.54, "HSE06+D3(BJ)": 6.66, "rev-vdW-DF2": 6.65, "RPBE+D3(0)": 6.36}], "agreement": {"margin": 0.1, "all methods": {"on_each_member's_sign": {"agree": 2, "disagree": 0}, "on_each_pair's_order": {"agree": 1, "disagree": 0}}, "HSE06+D3(BJ) against r²SCAN+rVV10": {"on_each_member's_sign": {"agree": 2, "disagree": 0}, "on_each_pair's_order": {"agree": 1, "disagree": 0}, "mean_difference": 0.19, "mean_absolute_difference_as_percent_of_the_mean_size": 2.8, "mean_absolute_difference_in_changes_between_members_as_percent_of_their_mean_size": 33.3}, "rev-vdW-DF2 against r²SCAN+rVV10": {"on_each_member's_sign": {"agree": 2, "disagree": 0}, "on_each_pair's_order": {"agree": 1, "disagree": 0}, "mean_difference": 0.24, "mean_absolute_difference_as_percent_of_the_mean_size": 3.6, "mean_absolute_difference_in_changes_between_members_as_percent_of_their_mean_size": 61.9}, "RPBE+D3(0) against r²SCAN+rVV10": {"on_each_member's_sign": {"agree": 2, "disagree": 0}, "on_each_pair's_order": {"agree": 1, "disagree": 0}, "mean_difference": -0.105, "mean_absolute_difference_as_percent_of_the_mean_size": 1.6, "mean_absolute_difference_in_changes_between_members_as_percent_of_their_mean_size": 35.7}}}]}